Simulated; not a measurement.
{"formula": "Mg3MnTe4", "space_group": "P-4m2", "property": "vacancy", "of": {"defect": "Mg vacancy", "site": ["Mg", "2f", 0.5, 0.5, 0.2535], "charge": 0}, "method": {"name": "r²SCAN+rVV10 supercell, relaxed in a fixed cell", "program": "dft", "known_error": "In 25 pure metals the vacancy's energy was 0.3 eV from the measured one on average and up to 1.1 eV off, and five vacancies other than O's in compounds with a gap were 0.2 to 1.1 eV too low; no alloy or metallic compound was checked, and of magnetic compounds only two oxides, whose O vacancies were 0.3 and 0.9 eV too high."}, "notes": ["It is in an antiferromagnetic supercell of 64 atoms that repeats every 12.8 Å.", "In the compound the chemical potential of Mg is at most its element's, and wherever it is lower, the vacancy costs less by as much.", "Only the neutral defect was calculated, though in a crystal with a gap a charged one may cost less.", "An element's sites are numbered in the order in which the structure lists them.", "The values leave out spin–orbit coupling.", "The remaining notes are on the crystal's structure and ground state.", "Without a U, the gap in r²SCAN+rVV10 of a compound with moments on an open d shell can be several times too narrow.", "With spin–orbit coupling a gap in r²SCAN+rVV10 is usually too narrow, so it needn't be nearer the real one than the gap without.", "r²SCAN+rVV10 can choose the wrong magnetic order, or give one to a crystal that really has none."], "structure": {"cell": {"a": 4.525, "c": 12.804}, "sites": [["Mg", "1a", 0, 0, 0], ["Mg", "2f", 0.5, 0.5, 0.2535], ["Mn", "1d", 0, 0, 0.5], ["Te", "2g", 0, 0.5, 0.1268], ["Te", "2g", 0, 0.5, 0.6194]], "relaxed_in": "r²SCAN+rVV10", "starting_structure": "a calculated one from the Materials Project"}, "values": {"formation_energy_with_its_atom_put_in_its_element_eV": 4.28, "the_same_with_no_atom_moved_eV": 4.44, "element_as": "hcp Mg (space group P6_3/mmc)", "change_of_net_moment_muB": 2.0}, "ground_state": {"method": "r²SCAN+rVV10", "program": "dft", "energy_above_hull_meV_per_atom": 10, "magnetic_order": "antiferromagnetic"}, "notes_on_the_results": {"notes": ["Of the sites that DFT relaxed, the cheapest is Mg2.", "Relaxing moves the nearest atoms: 4 Te by 0.05 to 0.29 Å inwards.", "The crystal's gap in r²SCAN+rVV10 is 2.59 eV, and the vacancy leaves 2.0 empty states in it, about 0.4 eV above the valence band. Its filled levels lie up to about 0.1 eV above the valence band.", "A learned potential (PET-OMat) gave DFT its first guesses, and found no other low minimum by pushing the atoms around this vacancy. Five further starting structures for DFT had a new bond between two of the vacancy's anions. Those gave no clearly lower form. Also relaxed: Mg2 from the undistorted crystal, 0.02 eV higher (its largest move is Te's 0.34 Å); Mg1 from its first guess, 0.14 eV higher (its largest move is Te's 0.27 Å); Mg2 from a starting structure with bonded anions, 0.25 eV higher (its largest move is Te's 1.13 Å, its shortest new contact is Te–Te at 2.83 Å and its highest filled level lies about 0.4 eV above the valence band); Mg2 from a starting structure with bonded anions, 0.27 eV higher; Mg1 from a starting structure with bonded anions, 0.30 eV higher; Mg2 from a starting structure with bonded anions, 0.35 eV higher; Mg1 from a starting structure with bonded anions, 0.39 eV higher. A hybrid might put the form with bonded anions lowest, since a functional without exact exchange favours holes that are spread out. HSE with 34.5% exact exchange and spin–orbit coupling puts the Te–Te pair of CdTe's Cd vacancy 0.52 eV under the tetrahedral form (Kavanagh et al., arXiv:2103.00984)."]}, "run_times": {"this_property": ["The learned potential PET-OMat, relaxations of a supercell with a vacancy (63 atoms, 2 defect positions): 40 s on 16 vCPUs (AMD EPYC).", "r²SCAN+rVV10 relaxation in a fixed cell, 9 runs (4 k-points, spin-polarised): from 82 s (64 atoms, 4 steps) to 3.4 min (63 atoms, 10 steps) on 16 vCPUs (AMD EPYC), summing to 21 min.", "r²SCAN+rVV10 single point, 7 runs (63 atoms, spin-polarised): from 47 s (4 k-points) to 2.4 min (12 k-points) on 16 vCPUs (AMD EPYC), summing to 10 min.", "r²SCAN+rVV10 single point, 2 runs (16 atoms, spin-polarised): 23 s (16 k-points) and 53 s (48 k-points) on 4 vCPUs (AMD EPYC).", "Together these used 8.6 vCPU-hours.", "Its runs, timed or not, include those on the perfect crystal, but not any shared ones behind its element's energy."]}}